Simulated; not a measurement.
{"property": "binding energies and charge levels of a defect pair", "host": "bixbyite In₂O₃", "formula": "In2O3", "space_group": "Ia-3", "defect": "Zn on a site of In next to Zn on a site of In", "symbol": "Zn_In–Zn_In", "method": "The defects' values and the gaps are calculated by DFT, and not measured. The main ones are the hybrid HSE06's, with PBE0's and r²SCAN's beside them where those were obtained. The program is the DFT code, a plane-wave PAW code, at 420 eV, with one mean-value k-point in each supercell. In every functional the cell is held at r²SCAN's lattice, and the host's sites and the distances between them are r²SCAN's. At each charge r²SCAN relaxed many starts in the small cell (sites, bonds made or broken, spins and random moves), and the best of those in the main cell. HSE06 then relaxed the best few at the charges that might be stable, with further starts where a carrier might settle on one atom. PBE0, whose gap is wider, relaxed HSE06's lowest states again. Charged cells have Kumagai and Oba's correction (Phys. Rev. B 89, 195205), by our own code, with the static permittivity. Band edges are the perfect crystal's in the same functional, a hybrid's from a coarse mesh plus r²SCAN's change to a fine one, and they aren't shifted to the measured gap. As a check of the size, r²SCAN's lowest structures were relaxed again in the large cell. There is no spin–orbit coupling, dispersion term or vibrational energy. Each run's spin is collinear and fixed. Open shells with no net spin were tried only on dangling bonds in a covalent crystal, or where some moments had turned over by themselves. Holes on separate anions were mostly tried only with parallel spins, so their net spin is undecided.", "known_error": "Against 60 measured levels of pairs, most of them in Si and none a deep one in an oxide, this method's HSE06 missed by 0.09 eV on average and by at most 0.42, so close levels or spins may be in the wrong order, and 14 of the 60 came out metastable or at or beyond a band's edge. Against 18 measured binding energies HSE06 missed by 0.21 eV on average and by at most 0.74, nearly always binding too strongly. Other functionals' values weren't checked against measurements. Levels in wide-gap oxides and nitrides are probably less sure, since they move with the share of exact exchange. The large cell moved about 95% of r²SCAN's levels and bindings by 0.09 eV or less, though it tends to move a layered host's further. Searching 61 defects again, with three times the random moves, found a lower state in HSE06 for 5 of them, by 0.2 to 0.5 eV, and at 7 of 183 stable charges.", "definitions": "The two parts are nearest neighbours of their kinds of site, and an interstitial lies beside its partner or on an atom beside it. A binding energy is the separate parts' energy less the pair's, so it's positive where they attract. At a fixed charge the parts share it in the cheapest way that their counted states allow, which may leave a hole (h⁺) or an electron (e⁻) to the crystal. At a given Fermi level each has its own stable charge, and electrons come and go at that level. A neutral defect is the lowest of its neutral state and its charged ones with their carriers given to the crystal, at the band's edge or self-trapped. Each charge has the lowest sites, shape and spin that were found for it, so a level may join states on unlike sites. Levels are thermodynamic. Stable charges, structures and unlabelled values are HSE06's. A level at or just beyond an edge is of a localised state, and may lie inside the real gap, above all where HSE06's is too narrow. Another functional's values are for the same charges, from its own valence band, and may lie outside its own gap. They're left out where no such state was obtained in it, or its lowest isn't counted. A state isn't counted if a carrier has over 30% of its weight spread on the far half of the atoms, so shallow, hydrogen-like levels are missing, and such a donor or acceptor shows as charged across the gap. Nor is one in which the host breaks down at an extreme charge, by joining its anions with more holes than the parts bring or by further atoms leaving their sites, though most that have a milder charge's shape do count, as do most pairs with v_O at +2. Such states weren't searched in full. A state's energy is its cell's less the perfect cell's, with its electrons exchanged at the valence band's top and no reservoir for its atoms. Its nearest atoms are in Å from its middle. An atom's moment is the spin in its share of the cell, which can be a neighbour's dangling bond's. A small v is a vacancy.", "notes_with_values_in_HSE06_unless_they_name_another_method": ["Some of these results are doubtful; see the notes after them."], "band_gap_eV": {"HSE06": 2.6, "PBE0": 3.3, "r2SCAN": 1.66}, "binding_energies": {"at_fixed_charge": [{"reaction": "Zn_In(+1) + Zn_In(+1) → Zn_In–Zn_In(+2)", "doubt": "Undecided, since in HSE06 it would move by -1.1 eV with the rearranged states that aren't counted.", "binding_eV": {"HSE06": 1.02, "PBE0": 1.02}}, {"reaction": "Zn_In(0) + Zn_In(+1) → Zn_In–Zn_In(+1)", "doubt": "Undecided, since in HSE06 it would move by -0.5 eV with the rearranged states that aren't counted.", "binding_eV": {"HSE06": 1.45, "PBE0": 1.46}}, {"reaction": "Zn_In(0) + Zn_In(0) → Zn_In–Zn_In(0)", "doubt": "Undecided, since in HSE06 it would move by -0.7 eV with the rearranged states that aren't counted.", "binding_eV": {"HSE06": 1.45, "PBE0": 1.47, "r2SCAN": 0.42, "r2SCAN_in_the_large_cell": 0.44}}, {"reaction": "Zn_In(-1) + Zn_In(-1) → Zn_In–Zn_In(-2)", "binding_eV": {"HSE06": -0.34, "PBE0": -0.34, "r2SCAN": -0.37, "r2SCAN_in_the_large_cell": -0.35}}], "by_fermi_level_in_HSE06": [{"fermi_level": "the host's own trapped hole's", "reaction": "Zn_In(+1) + Zn_In(+1) → Zn_In–Zn_In(+2)", "doubt": "Undecided, since in HSE06 it would move by -2.3 eV with the rearranged states that aren't counted.", "binding_eV": {"HSE06": 1.02}}, {"fermi_level": "mid-gap", "reaction": "Zn_In(-1) + Zn_In(-1) → Zn_In–Zn_In(0) + 2 e⁻", "binding_eV": {"HSE06": 0.46}}, {"fermi_level": "the conduction band's bottom", "reaction": "Zn_In(-1) + Zn_In(-1) → Zn_In–Zn_In(-2)", "binding_eV": {"HSE06": -0.34}}], "between_neutral_defects_in_HSE06": {"binding_eV": {"HSE06": 1.45}, "with_their_carriers_in_the_crystal": []}}, "stable_charges_in_HSE06": [2, 1, 0, -2], "charge_transition_levels": [{"transition": "(+2/+1)", "above_valence_band_eV": {"HSE06": 0.17, "PBE0": 0.55}, "below_conduction_band_in_HSE06_eV": 2.43}, {"transition": "(+1/0)", "above_valence_band_eV": {"HSE06": 0.61, "PBE0": 0.99}, "below_conduction_band_in_HSE06_eV": 2.0}, {"transition": "(0/-2)", "above_valence_band_eV": {"HSE06": 1.7, "PBE0": 2.09, "r2SCAN": 0.92, "r2SCAN_in_the_large_cell": 0.91}, "below_conduction_band_in_HSE06_eV": 0.9}], "levels_of_metastable_charges_between": [{"transition": "(0/-1)", "above_valence_band_eV": {"HSE06": 2.01, "r2SCAN": 0.81}, "below_conduction_band_in_HSE06_eV": 0.59}, {"transition": "(-1/-2)", "above_valence_band_eV": {"HSE06": 1.4, "r2SCAN": 1.02}, "below_conduction_band_in_HSE06_eV": 1.2}], "parts_alone": {"Zn_In": {"stable_charges_in_HSE06": [1, 0, -1], "charge_transition_levels": [{"transition": "(+1/0)", "above_valence_band_eV": {"HSE06": 0.6, "PBE0": 0.99, "r2SCAN": 0.01, "r2SCAN_in_the_large_cell": 0.01}, "below_conduction_band_in_HSE06_eV": 2.0}, {"transition": "(0/-1)", "above_valence_band_eV": {"HSE06": 0.81, "PBE0": 1.18, "r2SCAN": 0.52, "r2SCAN_in_the_large_cell": 0.52}, "below_conduction_band_in_HSE06_eV": 1.79}]}}, "states": [{"method": "HSE06", "charge": 2, "stable_for_fermi_levels_eV": [0.0, 0.17], "net_spin_μB": 2, "structure": "One Zn lies on a 6-fold site of In, with 6 O at 2.04 to 2.30 Å. One Zn lies 0.30 Å from a 6-fold site of In, with 4 O at 1.94 to 2.16 Å. Those two atoms are 3.72 Å apart. Of the host's other atoms, these have drawn together: O–O from 2.96 to 1.48 Å. Of the host's other atoms, these have drawn apart: In–O from 2.23 to 3.06 Å. Its largest moments, in μB, are 0.79 on O and 0.77 on O.", "energy_eV": {"HSE06": 4569.329}, "of_which_Kumagai_Oba_correction_eV": 0.235, "nearest_atoms": ["Zn -1.24 1.34 0.34", "Zn 1.24 -1.34 -0.34", "O 2.44 -2.23 0.90", "O 2.40 -0.20 -1.41", "O 0.21 -2.41 -1.69", "O 0.12 2.76 0.90", "O -2.43 -0.22 0.91", "O -2.64 2.54 1.23", "O -0.74 0.81 -1.61", "O -1.73 1.90 -1.68", "O 0.32 -0.13 1.19", "O -0.38 -2.88 1.09"], "next_state_found": {"method": "HSE06", "higher_by_eV": {"HSE06": 0.73}, "net_spin_μB": 2, "structure": "One Zn lies on a 6-fold site of In, with 6 O at 2.06 to 2.28 Å. One Zn lies 0.32 Å from a 6-fold site of In, with 4 O at 1.96 to 2.14 Å. Those two atoms are 3.75 Å apart. Of the host's other atoms, these have drawn together: O–O from 2.96 to 1.50 Å. Of the host's other atoms, these have drawn apart: In–O from 2.23 to 3.10 Å and In–O from 2.23 to 3.12 Å. Its largest moments, in μB, are 0.87 on O and 0.82 on O."}}, {"method": "HSE06", "charge": 1, "stable_for_fermi_levels_eV": [0.17, 0.61], "net_spin_μB": 1, "structure": "One Zn lies 0.30 Å from a 6-fold site of In, with 6 O at 2.04 to 2.34 Å. One Zn lies on a 6-fold site of In, with 4 O at 1.97 to 2.11 Å. Those two atoms are 3.44 Å apart. Of the host's other atoms, these have drawn together: O–O from 2.96 to 1.48 Å. Of the host's other atoms, these have drawn apart: In–O from 2.23 to 2.95 Å. Its largest moments, in μB, are 0.80 on O.", "energy_eV": {"HSE06": 4569.501}, "of_which_Kumagai_Oba_correction_eV": -0.022, "nearest_atoms": ["Zn -1.17 1.22 0.29", "Zn 1.17 -1.22 -0.29", "O 2.46 -2.23 0.81", "O 2.37 -0.20 -1.48", "O -0.83 0.88 -1.69", "O 0.24 -0.03 1.10", "O -2.61 2.48 1.12", "O 0.20 -2.39 -1.75", "O -2.56 -0.30 0.85", "O 0.14 2.84 0.82", "O -1.81 1.97 -1.83", "O -0.36 -2.87 0.98"], "next_state_found": {"method": "HSE06", "higher_by_eV": {"HSE06": 0.69}, "net_spin_μB": 1, "structure": "One Zn lies on a 6-fold site of In, with 6 O at 2.07 to 2.42 Å. One Zn lies 0.32 Å from a 6-fold site of In, with 4 O at 1.96 to 2.13 Å. Those two atoms are 3.83 Å apart. Of the host's other atoms, these have drawn together: O–O from 2.96 to 1.50 Å. Of the host's other atoms, these have drawn apart: In–O from 2.23 to 3.03 Å and In–O from 2.23 to 3.16 Å. Its largest moments, in μB, are 0.86 on O."}}, {"method": "HSE06", "charge": 0, "stable_for_fermi_levels_eV": [0.61, 1.7], "net_spin_μB": 0, "structure": "One Zn lies 0.31 Å from a 6-fold site of In, with 6 O at 2.01 to 2.35 Å. One Zn lies on a 6-fold site of In, with 5 O at 1.99 to 2.19 Å. Those two atoms are 3.45 Å apart. Of the host's other atoms, these have drawn together: O–O from 2.96 to 1.48 Å. Of the host's other atoms, these have drawn apart: In–O from 2.23 to 2.95 Å.", "energy_eV": {"HSE06": 4570.108}, "of_which_Kumagai_Oba_correction_eV": 0, "nearest_atoms": ["Zn -1.12 1.28 0.26", "Zn 1.12 -1.28 -0.26", "O 2.59 -2.18 0.75", "O 0.28 0.10 1.09", "O -0.80 0.92 -1.74", "O 2.37 -0.19 -1.50", "O -2.57 2.53 1.08", "O -2.53 -0.25 0.79", "O 0.18 2.93 0.78", "O 0.22 -2.39 -1.91", "O -0.18 -2.65 0.84", "O -1.78 2.01 -1.88"], "next_state_found": {"method": "HSE06", "higher_by_eV": {"HSE06": 0.15}, "net_spin_μB": 0, "structure": "One O lies between the sites, with 1 O at 1.47 Å, 1 Zn at 1.98 Å and 1 In at 2.47 Å. One Zn lies 0.34 Å from a 6-fold site of In, with 6 O at 1.98 to 2.41 Å. One Zn lies on a 6-fold site of In, with 5 O at 2.05 to 2.15 Å. A 4-fold site of O is empty, 1.09 Å from the O, 2.36 Å from the Zn and 2.38 Å from the Zn."}}, {"method": "HSE06", "charge": -1, "stable_for_fermi_levels_eV": null, "net_spin_μB": 1, "structure": "One Zn lies on a 6-fold site of In, with 6 O at 2.07 to 2.25 Å. One Zn lies on a 6-fold site of In, with 6 O at 2.05 to 2.58 Å. Those two atoms are 4.10 Å apart. Its largest moments, in μB, are 0.74 on O and 0.18 on O.", "energy_eV": {"HSE06": 4572.117}, "of_which_Kumagai_Oba_correction_eV": 0.276}, {"method": "HSE06", "charge": -2, "stable_for_fermi_levels_eV": [1.7, 2.6], "net_spin_μB": 0, "structure": "One Zn lies on a 6-fold site of In, with 6 O at 2.05 to 2.31 Å. One Zn lies on a 6-fold site of In, with 6 O at 2.09 to 2.32 Å. Those two atoms are 3.71 Å apart.", "energy_eV": {"HSE06": 4573.517}, "of_which_Kumagai_Oba_correction_eV": 0.831, "nearest_atoms": ["Zn -0.15 1.38 -1.23", "Zn 0.15 -1.38 1.23", "O 0.94 -0.08 -0.29", "O -1.27 -0.08 -2.23", "O -1.35 -2.40 0.18", "O -1.35 -0.47 2.39", "O -1.73 2.23 0.09", "O 1.41 2.23 -2.61", "O 1.42 -0.01 2.50", "O 1.05 2.69 0.18", "O 1.42 -2.87 0.07", "O -1.37 2.69 -2.69", "O 0.97 -2.80 2.86"], "next_state_found": {"method": "HSE06", "higher_by_eV": {"HSE06": 0.11}, "net_spin_μB": 0, "structure": "One Zn lies on a 6-fold site of In, with 6 O at 2.11 to 2.24 Å. One Zn lies on a 6-fold site of In, with 6 O at 2.10 to 2.32 Å. Those two atoms are 3.22 Å apart."}}], "search": {"charges_tried": [-4, -3, -2, -1, 0, 1, 2, 3, 4], "r2SCAN_relaxations_in_the_small_cell": 421, "r2SCAN_relaxations_in_the_main_cell": 52, "HSE06_relaxations": 51}, "host_crystal": {"lattice": "relaxed in r²SCAN", "primitive_cell_Å": ["5.0785 5.0785 5.0785", "5.0785 -5.0785 -5.0785", "-5.0785 5.0785 -5.0785"], "atoms_Å": ["In 0.0000 0.0000 0.0000", "In 0.0000 5.0785 0.0000", "In 0.0000 0.0000 -5.0785", "In 5.0785 0.0000 0.0000", "In -2.1945 5.0785 -2.5393", "In 7.2731 0.0000 -2.5393", "In 2.1945 0.0000 -2.5393", "In 2.8840 5.0785 -2.5393", "In 2.5393 2.8840 0.0000", "In 2.5393 2.1945 -5.0785", "In 7.6178 2.1945 0.0000", "In -2.5393 2.8840 -5.0785", "In 0.0000 2.5393 -7.2731", "In 5.0785 2.5393 2.1945", "In 5.0785 2.5393 -2.8840", "In 0.0000 2.5393 -2.1945", "O 0.9685 1.4232 -3.7361", "O 4.1100 3.6553 -1.3424", "O -0.9685 3.6553 -3.7361", "O 6.0471 1.4232 -1.3424", "O 0.9685 8.7339 -1.3424", "O 4.1100 -3.6553 -3.7361", "O -0.9685 6.5017 -1.3424", "O 6.0471 -1.4232 -3.7361", "O 1.3424 6.0471 -3.6553", "O 3.7361 -0.9685 -1.4232", "O 1.3424 4.1100 -1.4232", "O 3.7361 0.9685 -3.6553", "O 3.7361 6.0471 3.6553", "O 1.3424 -0.9685 -8.7339", "O 3.7361 4.1100 1.4232", "O 1.3424 0.9685 -6.5017", "O 1.4232 6.4210 0.9685", "O 3.6553 -1.3424 -6.0471", "O 3.6553 6.4210 -0.9685", "O 1.4232 -1.3424 -4.1100", "O 3.6553 3.7361 -4.1100", "O 1.4232 1.3424 -0.9685", "O 1.4232 3.7361 -6.0471", "O 3.6553 1.3424 0.9685"], "static_permittivity_in_r2SCAN_xx_yy_zz": [10.5, 10.5, 10.5], "supercells": {"small": {"atoms": 80, "nearest_image_Å": 10.2}, "main": {"atoms": 160, "nearest_image_Å": 14.4, "matrix": [[-1, 1, 0], [-1, -1, -2], [-1, -2, -1]], "k_point": [-0.02, 0.52, -0.25]}, "large": {"atoms": 320, "nearest_image_Å": 17.6}}}, "notes_on_the_results": {"notes_with_values_in_HSE06_unless_they_name_another_method": ["Zn_In–Zn_In(+2) has more bonds between the host's anions than at -2, so its further holes may be held by the rearranged host as much as by the defect.", "Zn_In–Zn_In(+1) has more bonds between the host's anions than at -2, so its further holes may be held by the rearranged host as much as by the defect.", "Zn_In–Zn_In(+1) has a state in which atoms of the host have joined or left their sites to take the further holes, which isn't counted. It would lie under the less positive charges for a Fermi level below 1.06 eV. The state that is given lies 0.46 eV above it.", "Zn_In–Zn_In(+2) has a state in which atoms of the host have joined or left their sites to take the further holes, which isn't counted. It would lie under the less positive charges for a Fermi level below 0.72 eV. The state that is given lies 0.67 eV above it.", "Zn_In–Zn_In(+3) has a state in which atoms of the host have joined or left their sites to take the further holes, which isn't counted. It would lie under the less positive charges for a Fermi level below 0.30 eV.", "Zn_In(+1) has a state in which atoms of the host have joined or left their sites to take the further holes, which isn't counted. It would lie under the less positive charges for a Fermi level below 1.16 eV. The state that is given lies 0.91 eV above it.", "Zn_In(+2) has a state in which atoms of the host have joined or left their sites to take the further holes, which isn't counted. It would lie under the less positive charges for a Fermi level below 1.01 eV.", "In HSE06 the host traps a hole by itself, 0.11 eV from the band's edge, so a further one that a defect holds no more than 0.05 eV deeper isn't counted."]}, "run_times": ["search of many r²SCAN relaxations, four at a time, in the small cell, 10 runs (80 atoms): 425 to 2,671 s each on 16 vCPUs (AMD EPYC).", "r²SCAN relaxation, in the main cell, 53 runs: 64 to 701 s each on 8 vCPUs (AMD EPYC, Intel Xeon).", "HSE06 band edges, in the primitive cell (40 atoms): 15 s on 32 vCPUs (AMD EPYC).", "r²SCAN band edges, in the primitive cell, 2 runs (40 atoms): 7 to 12 s each on 32 vCPUs (AMD EPYC).", "HSE06 relaxation, in the main cell, 52 runs: 6 to 42 s each on one H100.", "r²SCAN relaxation, in the large cell: 54 s on 32 vCPUs (AMD EPYC).", "r²SCAN relaxation, in the large cell, 4 runs: 6 to 14 s each on one H100.", "PBE0 relaxation, in the main cell, 5 runs: 6 to 23 s each on one H100.", "PBE0 band edges, in the primitive cell (40 atoms): 12 s on 32 vCPUs (AMD EPYC)."]}